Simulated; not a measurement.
{"formula": "TaVWMo", "space_group": "F-43m", "property": "Bader charges", "method": {"name": "r²SCAN, with Bader's analysis of the density", "program": "our DFT code", "known_error": "In our tests on over 100 crystals, our DFT code's and VASP's mean charges of an element differed by 0.01 e in the median, and by about 0.3 e at most, in perchlorates, where our DFT code's match a calculation with all the electrons."}, "notes": ["A Bader charge is not an oxidation state: in a salt it's usually smaller, and in an alloy it also counts how the atoms share the space.", "Our own script averages the atoms' charges, and gives any maximum of the density on a bond between two like atoms of a non-metal or metalloid to those atoms.", "Electrons between the atoms, as in an electride, count as an atom's unless the density has a maximum there.", "The values leave out spin–orbit coupling."], "structure": {"cell": {"a": 6.294}, "sites": [["Ta", "4a", 0, 0, 0], ["V", "4c", 0.25, 0.25, 0.25], ["W", "4b", 0.5, 0.5, 0.5], ["Mo", "4d", 0.75, 0.75, 0.75]], "relaxed_in": "r²SCAN", "starting_structure": "a calculated one from the Alexandria database"}, "values": {"mean_charges_e": {"Ta": 0.42, "V": 0.63, "W": -0.65, "Mo": -0.41}, "mean_basin_volumes_Å3": {"Ta": 15.7, "V": 11.0, "W": 19.0, "Mo": 16.7}}, "ground_state": {"method": "r²SCAN", "program": "our DFT code", "energy_above_hull_meV_per_atom": 67, "magnetic_order": "none"}, "run_times": {"this_property": ["Our DFT code, r²SCAN single point with Bader charges (4 atoms, 15×15×15 k-mesh): 19 s on 4 vCPUs (AMD EPYC)."]}}